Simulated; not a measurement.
{"formula": "Hf4AuPN2", "space_group": "P-6m2", "property": "optical response and colour of a metal", "method": {"name": "r²SCAN", "program": "dft", "known_error": "In our tests on 21 metals, its reflectance near 633 nm missed the measured one by 4 percentage points in the median, but by 19 to 28 in copper, TiN and AuAl₂, and in an earlier test by 38 in VN."}, "notes": ["The spectrum is that of independent particles, without local fields or spin–orbit coupling. The free electrons' damping isn't calculated, but taken as 0.1 eV. The transitions between bands are smeared by 0.1 eV, and their lifetimes, which would smooth peaks and dips, are left out.", "A reflectance is a flat surface's at normal incidence, and the colour is that of its mirror reflection in daylight. They and ε are means over polarisations. The film is free-standing and has that mean ε, and the sunlight is AM1.5G. The sphere is far smaller than the wavelength, and a value for a range is a mean over photon energy. The dip is the lowest clear local minimum from 390 to 750 nm, and its place is only rough.", "The lowest plasmon is taken as the first energy at which ε₁ rises through zero with an ε₂ under 2, or under 5 if that zero is sharp. The strongest peak of energy loss can lie far higher. Over 8 eV ε₁ often grazes zero, so the plasmon can be many eV wide, and another zero could have counted. Its energy hasn't been tested against measurement."], "values": {"unscreened_plasma_energy_of_free_electrons_eV": 3.42, "least_unscreened_plasma_energy_over_polarisations_eV": 2.08, "polarisation_of_plasmon_and_onset": "across c", "lowest_plasmon_eV": 15.69, "interband_onset_eV": null, "reflectance_percent": {"450 nm": 43, "550 nm": 57, "633 nm": 59, "650 nm": 59}, "permittivity_at_633_nm": {"ε1": -3.5, "ε2": 21}, "dip_in_reflectance": {"wavelength_nm": 390, "reflectance_percent": 38}, "interband_ε2": {"0.5 eV": 47, "0.75 eV": 39, "1 eV": 39, "1.25 eV": 31, "1.5 eV": 30, "2 eV": 20, "3 eV": 11, "5 eV": 5.5}, "plasmonic_quality_−ε1/ε2_at_633_nm": 0.17, "colour_CIELAB": {"L*": 80, "a*": -2, "b*": 13, "C*": 13}, "sunlight_absorbed_by_an_opaque_piece_percent": 43, "daylight_through_a_10_nm_film_percent": 27, "width_of_hyperbolic_range_eV": 0.0, "absorption_of_a_small_sphere_in_water_um2_per_um3": {"400 to 700 nm": 19, "700 to 1350 nm": 4.3}, "mean_interband_ε2_from_800_to_2500_nm": 36}, "structure": {"cell": {"a": 3.307, "c": 12.849}, "sites": [["Hf", "2g", 0, 0, 0.3629], ["Hf", "2h", "1/3", "2/3", 0.1707], ["Au", "1a", 0, 0, 0], ["P", "1d", "1/3", "2/3", 0.5], ["N", "2i", "2/3", "1/3", 0.2639]], "relaxed_in": "r²SCAN", "starting_structure": "a calculated one from the Open Quantum Materials Database"}, "ground_state": {"method": "r²SCAN", "program": "dft", "energy_above_hull_meV_per_atom": 111, "magnetic_order": "none"}, "notes_on_the_results": {"notes": ["The free electrons' plasma energy is 3.42 eV (3.9 across c and 2.1 along c). The plasmon is given for light polarised across c, where the crystal conducts best. That polarisation's ε₁ first rises through zero at 0.73 eV, but with an ε₂ of 48 that is too damped to count as a plasmon. The lowest zero that is sharp, or has little loss, is the plasmon at 15.69 eV.", "Up to 8 eV, the mean ε₂ of the transitions between bands has a local peak of 15 at 3.4 eV. For light polarised across c, the ε₂ of the transitions between bands is already over 1 at 0.3 eV, the lowest energy that is looked at, so no onset is given. A clear window, in which it stays under 1 just above the plasmon, is looked for only where the plasmon lies under 5 eV.", "At 633 nm, by axis, ε is −8.0 + 21i across c and 5.6 + 21i along c. Depending on the polarisation, it reflects 63% across c and 51% along c, a contrast of 11 points by the unrounded values.", "Between 0.5 and 5 eV, a small sphere of it in water absorbs with its most prominent peak at 4.63 eV, where its cross-section for each volume is 61 μm² per μm³ and ε is 0.09 + 5.4i for the polarisation that absorbs most. The sphere's plasmon needs ε₁ near −3.5 and a small ε₂.", "From 0.98 eV to 2.86 eV, ε₁ is negative for one polarisation and positive for another, and that is the widest of several such stretches. But to count as hyperbolic it has to be larger in size than ε₂ in both, and no such range is 0.05 eV wide. Within that stretch it comes nearest at 1.68 eV, where ε is −7.5 + 28i across c and 6.6 + 24i along c."]}, "run_times": {"this_property": ["r²SCAN single point with independent-particle optics (8 atoms, 676 k-points, 128 bands, k·p interpolation between the k-points): 59 s on 4 vCPUs (AMD EPYC)."]}}